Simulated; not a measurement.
{"formula": "IrGa3", "space_group": "Cmcm", "property": "electric field gradients and quadrupole couplings", "method": {"name": "r²SCAN", "program": "dft", "known_error": "These runs use's own PAW data, which differ from the ground state's."}, "notes": ["The gradients are for atoms at rest. Vzz is the tensor's principal value of largest size. A coupling is the size of eQVzz/h, for the isotope's tabulated quadrupole moment Q (Stone, IAEA, INDC(NDS)-0833, 2021). A site's number counts its element's sites in the structure's order.", "Spin–orbit coupling is left out, which can move the gradients at and beside Ir. In our tests it moved some heavy elements' by next to nothing, and Bi's in Bi₂Se₃ by over half."], "caution": "Some of these results are doubtful; see the notes after them.", "values": {"sites": {"Ir": {"Vzz_1e21_V_per_m2": 20.4, "asymmetry": 0.59, "Vzz_axis": "along a", "isotope": "191Ir", "quadrupole_coupling_size_MHz": 403, "highest_NQR_line_MHz": 213}, "Ga1": {"Vzz_1e21_V_per_m2": -14.6, "asymmetry": 0.86, "isotope": "69Ga", "quadrupole_coupling_size_MHz": 60.2, "highest_NQR_line_MHz": 33.6}, "Ga2": {"Vzz_1e21_V_per_m2": -4.16, "asymmetry": 0.03, "isotope": "69Ga", "quadrupole_coupling_size_MHz": 17.2, "highest_NQR_line_MHz": 8.61}}}, "structure": {"cell": {"a": 3.582, "b": 8.849, "c": 8.109}, "sites": [["Ir", "4c", 0, 0.2249, 0.25], ["Ga", "4c", 0, 0.9403, 0.25], ["Ga", "8f", 0, 0.3593, 0.5405]], "relaxed_in": "r²SCAN", "starting_structure": "a calculated one from the Alexandria database"}, "ground_state": {"method": "r²SCAN", "program": "dft", "energy_above_hull_meV_per_atom": 21, "magnetic_order": "none"}, "notes_on_the_results": {"notes": ["By Löwdin's projections in the DFT code, Ir's d orbitals hold 8.13 electrons, and dxy + dx²−y² − (dxz + dyz)/2 − dz² is −0.05, with z along the axis of Vzz. These counts move charge from anions to cations, so they compare only between sites with like neighbours, and to about 0.03 electron. A positive imbalance makes Vzz more positive, but uneven p orbitals, which aren't counted, often outweigh it.", "The gradient at Ir is less sure than the known error says.", "At Ga1 and Ga2, a coarser mesh of k-points may change the gradient by up to a quarter, or by 0.04 × 10²¹ V/m² where it is small.", "Where the asymmetry is near 1, Vzz's sign and axis say little.", "The remaining notes are on the crystal's structure and ground state.", "Another structure of this formula, one built by analogy with a form of IrIn₃, in space group Pnma, lies 13 meV per atom below the crystal."]}, "run_times": {"this_property": ["r²SCAN single point with electric field gradients (8 atoms, 3,000 k-points): 2.0 min on 4 vCPUs (Intel Xeon).", "r²SCAN single point with electric field gradients on a coarser k-mesh as a check (8 atoms, 1,512 k-points): 71 s on 4 vCPUs (Intel Xeon).", "r²SCAN single point (8 atoms, 640 k-points): 46 s on 4 vCPUs (Intel Xeon).", "Together these used 16 vCPU-minutes."]}}